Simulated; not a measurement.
{"formula": "U2Pd2In", "space_group": "P4/mbm", "property": "magnetic ground state among collinear orders", "method": {"name": "r²SCAN", "program": "dft", "known_error": "On compounds of Ce, Yb and the actinides in our tests, it told rightly whether a magnet has a net moment or is an antiferromagnet in 29 of 41, and gave moments to 30 of 43 that have no magnetic order."}, "notes": ["The moments are spins alone, and a site's is that within a sphere whose radius is about 0.4 of its atom's shortest bond.", "The values with spin–orbit coupling rest on a further run, with no atom moved and the spins started along c. All the others leave it out. A small change in an actinide's spin doesn't show that the coupling matters little.", "A partly filled 5f shell has several states in r²SCAN, and a calculation can end in one that is up to 0.1 eV per atom above the lowest, with another gap and another ranking of the magnetic orders. In our tests, r²SCAN's volumes for metals with moments on uranium ran from 4% too small to 7% too large.", "The moments on uranium are the spins alone, without the orbital moment, which opposes the spin and is usually as large or larger. The real moments on uranium, and their order, may be quite different, and in many such metals they vanish.", "The fillings of the 5f orbitals in these states weren't compared, so some of the difference between them may not be a coupling of the spins.", "DFT can miss strong correlation in the 5f bands of uranium, so the real states at the Fermi level may be quite different.", "r²SCAN can give a metal moments that are too large, or that the real one lacks, and can choose the wrong order."], "caution": "Some of these results are doubtful; see the notes after them.", "values": {"magnetic_order": "antiferromagnetic", "kind_of_order_is_decided_in_this_method": true, "net_moment_μB_per_formula_unit": 0.0, "site_moments_μB": {"U": [2.38, -2.38]}, "with_spin_orbit": {"sizes_of_spin_moments_μB": {"U": 2.18}}, "without_it_on_the_same_k_points": {"sizes_of_spin_moments_μB": {"U": 2.38}}, "list_of_orders": [{"order": "spins opposed in all of the U–U pairs at 3.76 Å, all at 3.88 Å, half at 4.07 Å and none at 5.75 Å", "energy_meV_per_magnetic_atom": -26}, {"order": "the ground state's order (spins opposed in none of the U–U pairs at 3.76 Å, none at 3.88 Å, all at 4.07 Å and none at 5.75 Å)", "energy_meV_per_magnetic_atom": -25}, {"order": "spins opposed in none of the U–U pairs at 3.76 Å, all at 3.88 Å, half at 4.07 Å and none at 5.75 Å", "energy_meV_per_magnetic_atom": -23}, {"order": "spins opposed in all of the U–U pairs at 3.76 Å, none at 3.88 Å, all at 4.07 Å and none at 5.75 Å", "energy_meV_per_magnetic_atom": -22}, {"order": "parallel spins", "energy_meV_per_magnetic_atom": 0}]}, "structure": {"cell": {"a": 7.682, "c": 3.864}, "sites": [["U", "4g", 0.1726, 0.6726, 0], ["Pd", "4h", 0.3695, 0.8695, 0.5], ["In", "2b", 0, 0, 0.5]], "relaxed_in": "r²SCAN", "starting_structure": "a calculated one from the Materials Project"}, "measured": ["The measured magnetic order is antiferromagnetic, at 10 K, by neutron diffraction (Purwanto et al., Physical Review B, 1994).", "The measured ordered moment of its U atoms is 1.6 ± 0.2 μB, at 10 K, by neutron diffraction (Purwanto et al., Physical Review B, 1994). In U the orbital moment opposes the spin and is often the larger, so the measured moment can't be compared with a calculated spin, and any nearness of the two is chance.", "A real order can be non-collinear, or repeat over a longer distance than any of the few arrangements that are calculated.", "An ordered moment that is measured by neutrons includes the orbital part, and in an antiferromagnet is lowered by zero-point fluctuations of the spins, while a calculated one is the spin within a sphere."], "ground_state": {"method": "r²SCAN", "program": "dft", "energy_above_hull_meV_per_atom": 38}, "notes_on_the_results": {"notes": ["Spin–orbit coupling's changes are from two runs, with it and without it. The run without it is a repeat from larger moments, since a first one ended in another state. The run without it has the ground state's energy to within 3 meV per atom, and no repeat with it ended clearly lower, though a few starts can't rule out a lower state.", "By their coarse meshes of k-points, the list's energies can be several meV off.", "Spins are parallel out to 3.86 Å, and opposed in all of the U–U pairs at 4.02 Å and in none at 5.39 Å. The spins form (100) layers 1.2 to 2.7 Å apart, two up and two down.", "This is the lowest state found from 12 collinear starts. The list's distances and energies, per U, are from rougher runs with fewer k-points, on the structure relaxed from parallel spins. With the two compared states relaxed and with the full k-points, this state lies 34 meV per U below parallel spins. The order that is lowest in the list has no final run to set against this one, so the pattern of the opposed spins is in doubt. The list leaves out further states, from −19.5 up."]}}